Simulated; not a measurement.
{"formula": "Y2Au3In5", "space_group": "Cmc2_1", "property": "electric field gradients and quadrupole couplings", "method": {"name": "r²SCAN", "program": "dft", "known_error": "These runs use's own PAW data, which differ from the ground state's."}, "notes": ["The gradients are for atoms at rest. Vzz is the tensor's principal value of largest size. A coupling is the size of eQVzz/h, for the isotope's tabulated quadrupole moment Q (Stone, IAEA, INDC(NDS)-0833, 2021). A site's number counts its element's sites in the structure's order.", "Spin–orbit coupling is left out, which can move the gradients at and beside Au and In. In our tests it moved some heavy elements' by next to nothing, and Bi's in Bi₂Se₃ by over half."], "caution": "Some of these results are doubtful; see the notes after them.", "values": {"sites": {"Y1": {"Vzz_1e21_V_per_m2": -1.96, "asymmetry": 0.83}, "Y2": {"Vzz_1e21_V_per_m2": 4.66, "asymmetry": 0.59}, "Au1": {"Vzz_1e21_V_per_m2": 7.73, "asymmetry": 0.8, "Vzz_axis": "at 48° to its shortest bond (to In)", "isotope": "197Au", "quadrupole_coupling_size_MHz": 102, "highest_NQR_line_MHz": 56.3}, "Au2": {"Vzz_1e21_V_per_m2": 4.89, "asymmetry": 0.94, "Vzz_axis": "at 54° to its shortest bond (to In)", "isotope": "197Au", "quadrupole_coupling_size_MHz": 64.7, "highest_NQR_line_MHz": 36.8}, "Au3": {"Vzz_1e21_V_per_m2": -5.5, "asymmetry": 0.19, "Vzz_axis": "along a", "isotope": "197Au", "quadrupole_coupling_size_MHz": 72.8, "highest_NQR_line_MHz": 36.6}, "In1": {"Vzz_1e21_V_per_m2": 13.1, "asymmetry": 0.62, "isotope": "115In", "quadrupole_coupling_size_MHz": 245, "highest_NQR_line_MHz": 39.5}, "In2": {"Vzz_1e21_V_per_m2": 8.39, "asymmetry": 0.25, "isotope": "115In", "quadrupole_coupling_size_MHz": 157, "highest_NQR_line_MHz": 26.0}, "In3": {"Vzz_1e21_V_per_m2": 6.72, "asymmetry": 0.9, "isotope": "115In", "quadrupole_coupling_size_MHz": 125, "highest_NQR_line_MHz": 19.5}, "In4": {"Vzz_1e21_V_per_m2": -8.16, "asymmetry": 0.51, "isotope": "115In", "quadrupole_coupling_size_MHz": 152, "highest_NQR_line_MHz": 24.9}, "In5": {"Vzz_1e21_V_per_m2": 6.86, "asymmetry": 0.09, "isotope": "115In", "quadrupole_coupling_size_MHz": 128, "highest_NQR_line_MHz": 21.3}}}, "structure": {"cell": {"a": 4.506, "b": 26.823, "c": 7.493}, "sites": [["Y", "4a", 0, 0.0218, 0], ["Y", "4a", 0, 0.3251, 0.0486], ["Au", "4a", 0, 0.1087, 0.7533], ["Au", "4a", 0, 0.2749, 0.5499], ["Au", "4a", 0, 0.4551, 0.7765], ["In", "4a", 0, 0.0991, 0.3716], ["In", "4a", 0, 0.2059, 0.2588], ["In", "4a", 0, 0.2077, 0.841], ["In", "4a", 0, 0.3802, 0.5066], ["In", "4a", 0, 0.4474, 0.1603]], "relaxed_in": "r²SCAN", "starting_structure": "a calculated one from the Open Quantum Materials Database"}, "ground_state": {"method": "r²SCAN", "program": "dft", "energy_above_hull_meV_per_atom": 13, "magnetic_order": "none"}, "notes_on_the_results": {"notes": ["By Löwdin's projections in the DFT code, Au1's d orbitals hold 9.57 electrons, and dxy + dx²−y² − (dxz + dyz)/2 − dz² is −0.01, with z along the axis of Vzz; Au2's d orbitals hold 9.58 electrons, and dxy + dx²−y² − (dxz + dyz)/2 − dz² is −0.01, with z along the axis of Vzz; Au3's d orbitals hold 9.57 electrons, and dxy + dx²−y² − (dxz + dyz)/2 − dz² is +0.01, with z along the axis of Vzz. These counts move charge from anions to cations, so they compare only between sites with like neighbours, and to about 0.03 electron. A positive imbalance makes Vzz more positive, but uneven p orbitals, which aren't counted, often outweigh it.", "The gradient at Au1, Au2 and Au3 is less sure than the known error says. Those of linear gold(I) were 11 to 38% too small, and those of square-planar gold(III) up to 1.9 mm/s off, most of all where the measured one is near zero.", "At Y1, Y2, In1, In2, In3, In4 and In5, a coarser mesh of k-points may change the gradient by up to a quarter, or by 0.04 × 10²¹ V/m² where it is small.", "Where the asymmetry is near 1, Vzz's sign and axis say little."]}, "run_times": {"this_property": ["r²SCAN single point with electric field gradients (20 atoms, 450 k-points): 2.0 min on 16 vCPUs (Intel Xeon).", "r²SCAN single point with electric field gradients on a coarser k-mesh as a check (20 atoms, 288 k-points): 4.6 min on 4 vCPUs (Intel Xeon).", "r²SCAN single point (20 atoms, 288 k-points): 48 s on 16 vCPUs (AMD EPYC).", "Together these used 63 vCPU-minutes."]}}